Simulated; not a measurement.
{"formula": "VFePt6", "space_group": "P4/mmm", "property": "orbital make-up of the electronic states", "method": {"name": "r²SCAN, with Löwdin's projections of the states", "program": "our DFT code", "known_error": "In our tests on 61 crystals, our DFT code and VASP agreed within 0.05 eV on a centre and 1 point on a share nine times in ten, but another choice of orbitals often changes a share by 10 to 60% of itself, and typically moves a centre by 0.1 eV, or by 0.3 for an early metal's d and 0.7 for a metal's p."}, "notes": ["Our DFT code projects the states on free atoms' orbitals, made orthogonal by Löwdin's method, and our own script averages over energy, so counts and shares are approximate.", "A shell's centre is the mean energy of the middle 80% of its filled states, over all its element's atoms, and its marks are the means around their 10% and 90% points. Its count includes its share of the bonds, so a formally empty shell has one too.", "Energies are from the Fermi level, and states are counted down to −12 eV, or −17 for V 3d. A shell may have gaps between its marks, so its centre is a mean and needn't be a level. Weight in a distant band can pull a mark far out, and the centre too.", "Densities of states are of both spins, and are converged to about 5%, except beside narrow peaks and in dips. Those at the Fermi level are averaged over about 0.1 eV, so beside a steep edge they take in its tail.", "The rest of the states lies in shells that aren't named, such as most elements' outer s, or in no orbital, as between the atoms. Most metals' empty p shells aren't projected on, so their neighbours' counts and shares take in part of that weight.", "These states are calculated without spin–orbit coupling, which would split Pt 5d.", "The remaining notes are on the crystal's structure and ground state.", "r²SCAN can give a metal moments that are too large, or that the real one lacks, and can choose the wrong order."], "values": {"filled_shells": {"V 3d": {"electrons_per_atom": 3.7, "centre_eV": -2.35, "lower_mark_eV": -5.8, "upper_mark_eV": -0.3}, "Fe 3d": {"electrons_per_atom": 6.3, "centre_eV": -4.32, "lower_mark_eV": -6.3, "upper_mark_eV": -1.5}, "Pt 5d": {"electrons_per_atom": 9.0, "centre_eV": -3.82, "lower_mark_eV": -6.3, "upper_mark_eV": -1.2}}, "states_at_the_fermi_level_per_eV_per_atom": 0.71, "mean_states_per_eV_per_atom_in_ranges_from_the_fermi_level": {"−1.5 to 0 eV": 0.82, "−0.3 to 0 eV": 0.77, "0 to 0.3 eV": 0.73, "0 to 1.5 eV": 0.9}, "shares_at_the_fermi_level_percent": {"Pt 5d": 68, "V 3d": 17, "Fe 3d": 10, "the rest": 5}, "states_at_the_fermi_level_per_eV_per_atom_of_its_element": {"V 3d": 0.95, "Fe 3d": 0.58, "Pt 5d": 0.64}}, "structure": {"cell": {"a": 3.89, "c": 7.784}, "sites": [["V", "1a", 0, 0, 0], ["Fe", "1b", 0, 0, 0.5], ["Pt", "1c", 0.5, 0.5, 0], ["Pt", "1d", 0.5, 0.5, 0.5], ["Pt", "4i", 0, 0.5, 0.2491]], "relaxed_in": "r²SCAN", "starting_structure": "a calculated one from the Alexandria database"}, "ground_state": {"method": "r²SCAN", "program": "our DFT code", "energy_above_hull_meV_per_atom": 0, "magnetic_order": "ferromagnetic"}, "notes_on_the_results": {"notes": ["Within 1.5 eV of the Fermi level the density of states, per eV and atom and averaged over about 0.1 eV, is highest (1.37) at +0.55 eV. It stays above half of that from −0.68 to +1.08 eV. Within 1.5 eV of the Fermi level it is lowest (0.60) at +1.15 eV."]}, "run_times": {"this_property": ["Our DFT code, r²SCAN single point with density of states (8 atoms, 405 k-points, 2,601-point k-mesh for the density of states, spin-polarised): 34 s on 16 vCPUs (AMD EPYC)."]}}